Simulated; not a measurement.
{"material": "Ag(001) on Sb₂O₃(100) (valentinite structure)", "family": "metal films on oxides and halides", "design": {"metal": "Ag(001)", "substrate": "Sb2O3(100)"}, "interface": "Ag(001) on Sb₂O₃(100) (valentinite structure)", "metal_structure": "fcc", "model": "A clean film on a clean face, at 0 K. It is strained to a common cell with at least six of its atoms to a layer, and never to a smaller one or a multiple of that, even where the two lattices match, so it usually meets the face at many different sites. The work of adhesion is the work to part them, or twice the metal's surface energy if that is less. The contact angle follows from it by the Young–Dupré equation.", "method": "r²SCAN+rVV10 with PAW at 450 eV, in the DFT code. The learned potential PET-MAD searched for the face's reconstruction and the film's placing, and DFT relaxed the lowest that it found, with the ceramic's lower half held and the film's outer layers rigid. There is no dipole correction. Each material's crystal and surface energy, and an insulator's band edges, were calculated once beforehand, and aren't among this design's timed runs.", "check_against_measurements": {"summary": "The work of adhesion was compared with published wetting, mostly read at second hand (Harding 1970, Ogino 1973, Li 1992, Gladkikh 2015, and others). Nearly all is of liquid drops, whose works were divided by 0.78, the median ratio of the liquids' measured tensions to the calculated surface energies. On 46 pairs, changes were 0.73 J/m² off, against 0.84 for predicting none, but changes of substrate alone were no better than predicting none, and Fe, Co and Ni on silica came out about 1 J/m² too low. So the least change is supported only for a change of metal. A single contact angle, fitted to all pairs, does better, at 0.60. Pairs that reacted in the laboratory were left out, though some are allowed here, such as Ti on MgO. The angle was not scored, and the height and the barrier are unchecked. Three pairs that were found later, on Y₂O₃ and BaTiO₃, were missed by 0.4 to 0.6 J/m², and leave those figures nearly as they are. Only 16 of the listed crystals were compared, so the rest are unchecked, as are films of Sb, Bi and compounds.", "properties": {"work of adhesion": {"bar": "missed, with an error in a change of 0.73 J/m² where at most 0.45 was allowed, and 73% of signs right where 80% were needed", "least_change_taken_as_resolved": "0.8 J/m²"}}, "failed": {"a work of adhesion's change between two substrates": "an error in a change of 0.68 J/m², against a bar of 0.45 and 0.60 for predicting no change"}}, "known_limit": "The work to part is the strained film's, while the metal's surface energy is the unstrained one. The contact angle, the cap on the work of adhesion and any interface energy therefore mix the two, and may be biased where the strain changes the film's area by over 5%, as it does in this cell. The size of that bias wasn't calculated.", "warnings": ["A barrier below about 1 eV may be no barrier at all, since r²SCAN's Fermi level stops near its own conduction edge, which lies up to 0.8 eV below HSE06's."], "caution": "Some of these results are doubtful; see the notes after them.", "work_of_adhesion_J_per_m2": 0.39, "work_to_part_J_per_m2": 0.39, "work_to_part_before_sides_relax_J_per_m2": 0.4, "work_to_part_by_PET_MAD_J_per_m2": 0.32, "given_back_as_sides_relax_J_per_m2": {"film": 0.01, "ceramic": 0.01}, "contact_angle_degrees": 135, "metal_surface_energy_J_per_m2": 1.29, "ceramic_surface_energy_mean_of_both_faces_J_per_m2": 0.27, "first_layer_above_highest_ceramic_atom_angstrom": 2.56, "first_layer_to_nearest_ceramic_atom": {"Ag–Sb": {"least_angstrom": 2.72, "mean_angstrom": 3.77, "film_atoms": 18, "film_atoms_near_the_least": 6, "near_means_within_angstrom": 0.35}, "Ag–O": {"least_angstrom": 3.09, "mean_angstrom": 3.86, "film_atoms": 18, "film_atoms_near_the_least": 5, "near_means_within_angstrom": 0.35}}, "in_the_top_angstrom_of_a_cell_of_the_bare_face": "2 Sb and 4 O", "area_angstrom2": 133.3, "film_principal_strains": [-0.0464, -0.0649], "angle_as_laid_between_film_shortest_in_plane_bond_and_face_shortest_repeat_degrees": 0.0, "k_mesh": [5, 1, 1], "electron_barrier_with_HSE06_edges_eV": 0.94, "ceramic_HSE06_gap_on_its_mesh_eV": 2.91, "barrier_range_over_the_middle_atoms_eV": 0.4, "barrier_definition": "The bulk's HSE06 conduction edge, lined up on the electrostatic potential at the slab's middle atoms, less the slab's r²SCAN+rVV10 Fermi level. The range is the span of those atoms' line-ups. That span is between single sites of a thin, relaxed slab, and isn't the mean's error. In 173 test designs the innermost atoms alone moved the mean by at most about 0.25 eV.", "bulk_HSE06_and_r2SCAN_edges_seconds_on_16_CPUs": 100, "crystals": ["Sb₂O₃ is indexed in Pccn, with a = 4.893 Å, b = 12.367 Å, c = 5.390 Å, as DFT relaxed it. It started from the Crystallography Open Database's entry 9007587, which PET-MAD relaxed first."], "structure_relaxed_by_PET_MAD": {"cell_angstrom": [[0.0, 5.39, 0.0], [-24.733, 0.0, 0.0], [0.0, 0.0, 29.511]], "elements": ["Sb", "Sb", "Sb", "Sb", "O", "O", "O", "O", "O", "O", "O", "O", "O", "O", "O", "O", "Sb", "Sb", "Sb", "Sb", "Sb", "Sb", "Sb", "Sb", "O", "O", "O", "O", "O", "O", "O", "O", "O", "O", "O", "O", "Sb", "Sb", "Sb", "Sb", "Sb", "Sb", "Sb", "Sb", "O", "O", "O", "O", "O", "O", "O", "O", "O", "O", "O", "O", "Sb", "Sb", "Sb", "Sb", "Sb", "Sb", "Sb", "Sb", "O", "O", "O", "O", "O", "O", "O", "O", "O", "O", "O", "O", "Sb", "Sb", "Sb", "Sb", "Ag", "Ag", "Ag", "Ag", "Ag", "Ag", "Ag", "Ag", "Ag", "Ag", "Ag", "Ag", "Ag", "Ag", "Ag", "Ag", "Ag", "Ag", "Ag", "Ag", "Ag", "Ag", "Ag", "Ag", "Ag", "Ag", "Ag", "Ag", "Ag", "Ag", "Ag", "Ag", "Ag", "Ag", "Ag", "Ag", "Ag", "Ag", "Ag", "Ag", "Ag", "Ag", "Ag", "Ag", "Ag", "Ag", "Ag", "Ag", "Ag", "Ag", "Ag", "Ag", "Ag", "Ag", "Ag", "Ag", "Ag", "Ag", "Ag", "Ag", "Ag", "Ag", "Ag", "Ag", "Ag", "Ag", "Ag", "Ag", "Ag", "Ag", "Ag", "Ag"], "positions_angstrom": [[-10.75, 0.976, 5.501], [-23.117, 0.976, 5.501], [-7.805, 3.672, 5.5], [-20.172, 3.672, 5.5], [-11.694, 4.693, 6.047], [-24.06, 4.693, 6.047], [-6.862, 1.998, 6.046], [-19.228, 1.998, 6.046], [-9.131, 0.167, 6.309], [-21.497, 0.167, 6.309], [-9.425, 2.862, 6.309], [-21.792, 2.862, 6.309], [-6.919, 4.584, 7.04], [-19.285, 4.584, 7.04], [-11.635, 1.888, 7.042], [-24.001, 1.888, 7.042], [-7.651, 0.999, 7.525], [-20.017, 0.999, 7.525], [-10.904, 3.694, 7.527], [-23.271, 3.694, 7.527], [-4.608, 4.412, 7.855], [-16.975, 4.412, 7.855], [-1.578, 1.716, 7.853], [-13.944, 1.716, 7.853], [-5.47, 0.794, 8.401], [-17.837, 0.794, 8.401], [-0.717, 3.489, 8.399], [-13.083, 3.489, 8.399], [-3.106, 5.287, 8.916], [-15.473, 5.287, 8.916], [-3.081, 2.593, 8.913], [-15.448, 2.593, 8.913], [-0.725, 0.786, 9.392], [-13.091, 0.786, 9.392], [-5.461, 3.481, 9.393], [-17.828, 3.481, 9.393], [-1.575, 4.426, 9.948], [-13.942, 4.426, 9.948], [-4.608, 1.731, 9.948], [-16.975, 1.731, 9.948], [-10.761, 0.961, 10.371], [-23.13, 0.975, 10.38], [-7.788, 3.657, 10.374], [-20.149, 3.672, 10.381], [-11.634, 4.61, 10.935], [-24.001, 4.623, 10.943], [-6.914, 1.916, 10.938], [-19.278, 1.93, 10.943], [-9.247, 0.086, 11.406], [-21.614, 0.102, 11.414], [-9.301, 2.78, 11.41], [-21.663, 2.796, 11.418], [-6.921, 4.582, 11.952], [-19.283, 4.6, 11.959], [-11.627, 1.884, 11.951], [-23.992, 1.901, 11.963], [-7.773, 0.998, 12.488], [-20.14, 1.014, 12.494], [-10.778, 3.691, 12.489], [-23.141, 3.707, 12.496], [-4.789, 4.378, 12.718], [-17.152, 4.401, 12.728], [-1.392, 1.704, 12.734], [-13.756, 1.685, 12.719], [-5.492, 0.808, 13.238], [-17.85, 0.826, 13.266], [-0.693, 3.518, 13.271], [-13.053, 3.504, 13.237], [-3.258, 5.29, 13.89], [-15.631, 5.291, 13.925], [-2.914, 2.595, 13.925], [-15.285, 2.596, 13.897], [-0.71, 0.714, 14.3], [-13.064, 0.699, 14.286], [-5.476, 3.396, 14.288], [-17.837, 3.411, 14.294], [-1.694, 4.408, 14.755], [-14.056, 4.385, 14.72], [-4.49, 1.689, 14.719], [-16.855, 1.716, 14.752], [-20.983, 6.62, 17.291], [-18.256, 6.589, 17.303], [-15.486, 6.655, 17.386], [-12.718, 6.662, 17.219], [-9.986, 6.639, 17.321], [-7.26, 6.641, 17.267], [-4.499, 6.636, 17.398], [-1.72, 6.664, 17.356], [-23.714, 6.608, 17.27], [-22.193, 9.315, 17.287], [-19.46, 9.302, 17.269], [-16.718, 9.354, 17.364], [-13.941, 9.324, 17.392], [-11.183, 9.34, 17.269], [-8.457, 9.328, 17.321], [-5.725, 9.357, 17.233], [-2.955, 9.352, 17.383], [-24.918, 9.284, 17.302], [-22.464, 7.701, 19.636], [-19.718, 7.704, 19.627], [-16.988, 7.713, 19.672], [-14.222, 7.699, 19.657], [-11.483, 7.742, 19.619], [-8.73, 7.711, 19.657], [-5.986, 7.74, 19.628], [-3.233, 7.706, 19.67], [-0.475, 7.721, 19.654], [-23.455, 5.011, 19.627], [-20.71, 5.003, 19.634], [-17.967, 5.025, 19.652], [-15.208, 5.006, 19.671], [-12.458, 5.051, 19.621], [-9.712, 5.017, 19.654], [-6.96, 5.042, 19.62], [-4.217, 5.005, 19.656], [-1.454, 5.019, 19.667], [-21.583, 6.362, 21.973], [-18.835, 6.362, 21.973], [-16.087, 6.362, 21.973], [-13.339, 6.362, 21.973], [-10.591, 6.362, 21.973], [-7.843, 6.362, 21.973], [-5.094, 6.362, 21.973], [-2.346, 6.362, 21.973], [-24.331, 6.362, 21.973], [-21.583, 9.057, 21.973], [-18.835, 9.057, 21.973], [-16.087, 9.057, 21.973], [-13.339, 9.057, 21.973], [-10.591, 9.057, 21.973], [-7.843, 9.057, 21.973], [-5.094, 9.057, 21.973], [-2.346, 9.057, 21.973], [-24.331, 9.057, 21.973], [-22.957, 7.709, 24.011], [-20.209, 7.709, 24.011], [-17.461, 7.709, 24.011], [-14.713, 7.709, 24.011], [-11.965, 7.709, 24.011], [-9.217, 7.709, 24.011], [-6.468, 7.709, 24.011], [-3.72, 7.709, 24.011], [-0.972, 7.709, 24.011], [-22.957, 5.015, 24.011], [-20.209, 5.015, 24.011], [-17.461, 5.015, 24.011], [-14.713, 5.015, 24.011], [-11.965, 5.015, 24.011], [-9.217, 5.015, 24.011], [-6.468, 5.015, 24.011], [-3.72, 5.015, 24.011], [-0.972, 5.015, 24.011]]}, "structure_relaxed_by_DFT": {"cell_angstrom": [[0.0, 5.39, 0.0], [-24.733, 0.0, 0.0], [0.0, 0.0, 29.511]], "elements": ["Sb", "Sb", "Sb", "Sb", "O", "O", "O", "O", "O", "O", "O", "O", "O", "O", "O", "O", "Sb", "Sb", "Sb", "Sb", "Sb", "Sb", "Sb", "Sb", "O", "O", "O", "O", "O", "O", "O", "O", "O", "O", "O", "O", "Sb", "Sb", "Sb", "Sb", "Sb", "Sb", "Sb", "Sb", "O", "O", "O", "O", "O", "O", "O", "O", "O", "O", "O", "O", "Sb", "Sb", "Sb", "Sb", "Sb", "Sb", "Sb", "Sb", "O", "O", "O", "O", "O", "O", "O", "O", "O", "O", "O", "O", "Sb", "Sb", "Sb", "Sb", "Ag", "Ag", "Ag", "Ag", "Ag", "Ag", "Ag", "Ag", "Ag", "Ag", "Ag", "Ag", "Ag", "Ag", "Ag", "Ag", "Ag", "Ag", "Ag", "Ag", "Ag", "Ag", "Ag", "Ag", "Ag", "Ag", "Ag", "Ag", "Ag", "Ag", "Ag", "Ag", "Ag", "Ag", "Ag", "Ag", "Ag", "Ag", "Ag", "Ag", "Ag", "Ag", "Ag", "Ag", "Ag", "Ag", "Ag", "Ag", "Ag", "Ag", "Ag", "Ag", "Ag", "Ag", "Ag", "Ag", "Ag", "Ag", "Ag", "Ag", "Ag", "Ag", "Ag", "Ag", "Ag", "Ag", "Ag", "Ag", "Ag", "Ag", "Ag", "Ag"], "positions_angstrom": [[-10.75, 0.976, 5.501], [-23.117, 0.976, 5.501], [-7.805, 3.672, 5.5], [-20.172, 3.672, 5.5], [-11.694, 4.693, 6.047], [-24.06, 4.693, 6.047], [-6.862, 1.998, 6.046], [-19.228, 1.998, 6.046], [-9.131, 0.167, 6.309], [-21.497, 0.167, 6.309], [-9.425, 2.862, 6.309], [-21.792, 2.862, 6.309], [-6.919, 4.584, 7.04], [-19.285, 4.584, 7.04], [-11.635, 1.888, 7.042], [-24.001, 1.888, 7.042], [-7.651, 0.999, 7.525], [-20.017, 0.999, 7.525], [-10.904, 3.694, 7.527], [-23.271, 3.694, 7.527], [-4.608, 4.412, 7.855], [-16.975, 4.412, 7.855], [-1.578, 1.716, 7.853], [-13.944, 1.716, 7.853], [-5.47, 0.794, 8.401], [-17.837, 0.794, 8.401], [-0.717, 3.489, 8.399], [-13.083, 3.489, 8.399], [-3.106, 5.287, 8.916], [-15.473, 5.287, 8.916], [-3.081, 2.593, 8.913], [-15.448, 2.593, 8.913], [-0.725, 0.786, 9.392], [-13.091, 0.786, 9.392], [-5.461, 3.481, 9.393], [-17.828, 3.481, 9.393], [-1.575, 4.426, 9.948], [-13.942, 4.426, 9.948], [-4.608, 1.731, 9.948], [-16.975, 1.731, 9.948], [-10.743, 0.961, 10.397], [-23.102, 0.971, 10.435], [-7.812, 3.653, 10.397], [-20.179, 3.665, 10.431], [-11.631, 4.612, 10.943], [-23.996, 4.624, 10.978], [-6.926, 1.915, 10.946], [-19.288, 1.928, 10.975], [-9.235, 0.091, 11.423], [-21.592, 0.104, 11.456], [-9.324, 2.785, 11.42], [-21.69, 2.8, 11.456], [-6.923, 4.571, 11.95], [-19.28, 4.582, 11.981], [-11.638, 1.878, 11.946], [-23.999, 1.886, 11.987], [-7.742, 0.983, 12.505], [-20.094, 0.995, 12.539], [-10.816, 3.679, 12.503], [-23.186, 3.69, 12.541], [-4.776, 4.367, 12.703], [-17.133, 4.377, 12.727], [-1.415, 1.68, 12.727], [-13.782, 1.675, 12.706], [-5.48, 0.801, 13.204], [-17.828, 0.81, 13.24], [-0.72, 3.501, 13.247], [-13.081, 3.499, 13.2], [-3.259, 5.251, 13.868], [-15.61, 5.249, 13.892], [-2.948, 2.555, 13.875], [-15.295, 2.555, 13.882], [-0.721, 0.698, 14.28], [-13.055, 0.69, 14.241], [-5.496, 3.382, 14.242], [-17.838, 3.394, 14.273], [-1.691, 4.401, 14.752], [-14.027, 4.392, 14.717], [-4.522, 1.695, 14.713], [-16.871, 1.709, 14.755], [-21.006, 6.644, 17.266], [-18.283, 6.611, 17.331], [-15.514, 6.656, 17.392], [-12.75, 6.653, 17.264], [-10.013, 6.647, 17.293], [-7.29, 6.646, 17.307], [-4.53, 6.621, 17.398], [-1.756, 6.671, 17.359], [-23.74, 6.626, 17.269], [-22.168, 9.338, 17.267], [-19.433, 9.321, 17.265], [-16.683, 9.363, 17.367], [-13.911, 9.311, 17.398], [-11.154, 9.343, 17.3], [-8.43, 9.339, 17.294], [-5.692, 9.351, 17.27], [-2.925, 9.35, 17.39], [-24.89, 9.308, 17.327], [-22.496, 7.715, 19.597], [-19.762, 7.715, 19.598], [-17.03, 7.707, 19.656], [-14.262, 7.687, 19.644], [-11.519, 7.725, 19.6], [-8.774, 7.724, 19.619], [-6.027, 7.724, 19.617], [-3.268, 7.693, 19.648], [-0.508, 7.71, 19.628], [-23.411, 5.02, 19.599], [-20.678, 5.02, 19.595], [-17.933, 5.014, 19.629], [-15.171, 4.998, 19.65], [-12.414, 5.031, 19.612], [-9.668, 5.03, 19.617], [-6.922, 5.028, 19.602], [-4.178, 4.992, 19.641], [-1.41, 5.014, 19.651], [-21.584, 6.359, 21.925], [-18.836, 6.359, 21.925], [-16.088, 6.359, 21.925], [-13.34, 6.359, 21.925], [-10.592, 6.359, 21.925], [-7.844, 6.359, 21.925], [-5.096, 6.359, 21.925], [-2.347, 6.359, 21.925], [-24.332, 6.359, 21.925], [-21.584, 9.054, 21.925], [-18.836, 9.054, 21.925], [-16.088, 9.054, 21.925], [-13.34, 9.054, 21.925], [-10.592, 9.054, 21.925], [-7.844, 9.054, 21.925], [-5.096, 9.054, 21.925], [-2.347, 9.054, 21.925], [-24.332, 9.054, 21.925], [-22.958, 7.706, 23.963], [-20.21, 7.706, 23.963], [-17.462, 7.706, 23.963], [-14.714, 7.706, 23.963], [-11.966, 7.706, 23.963], [-9.218, 7.706, 23.963], [-6.47, 7.706, 23.963], [-3.722, 7.706, 23.963], [-0.973, 7.706, 23.963], [-22.958, 5.011, 23.963], [-20.21, 5.011, 23.963], [-17.462, 5.011, 23.963], [-14.714, 5.011, 23.963], [-11.966, 5.011, 23.963], [-9.218, 5.011, 23.963], [-6.47, 5.011, 23.963], [-3.722, 5.011, 23.963], [-0.973, 5.011, 23.963]]}, "notes_on_the_results": {"warnings": ["The first layer's atoms have moved sideways against one another by 0.6 Å in rms, so that layer has turned or rearranged under the rest of the film, and the results are for that structure. In PET-MAD this placing takes 0.32 J/m² to part, against a median of 0.32 for all 16."]}, "run_times": ["search of a film's placings with PET-MAD (152 atoms): 215 s on 16 vCPUs (AMD EPYC).", "r²SCAN+rVV10 relaxation of a slab, 5 runs (72 to 152 atoms): 51 to 446 s each on 16 vCPUs (AMD EPYC, Intel Xeon).", "r²SCAN+rVV10 levels of a slab (152 atoms): 113 s on 16 vCPUs (AMD EPYC)."]}